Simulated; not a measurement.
{"material": "amorphous In₄₁Sn₃₉Zr₂₀ oxide", "family": "amorphous oxide semiconductors", "design": {"base": "In", "second": "Zr", "second_percent": 20, "third": "Sn", "third_percent": 39, "fourth": null, "fourth_percent": 0}, "nominal_atomic_percent": {"In": 14.67, "O": 64.22, "Sn": 13.95, "Zr": 7.16}, "method": "One cell of this glass, which learned potentials quenched from the melt and DFT then relaxed. One cell's values scatter about the glass's. Springs kept the hot anions from pairing. So fast a quench leaves more disorder than a real glass has, and the composition may really crystallise or unmix. VASP then calculated the cells in r²SCAN+rVV10 at one k-point, without spin. A cell counts as relaxed if no force is over 0.15 eV/Å. A learned potential proposes how the ions follow a strain or a field, and directions in which it slides are pinned. That can leave one cell's modulus a fifth too high. The moduli are Voigt's averages, an upper bound. Neighbours are counted within 1.32 times the cation's usual distance to its three nearest anions, and their means are over the cations. The mean bond length averages each kind of bond's median. The formation energy is from the elements' crystals and molecules, whose runs had their own cutoff and k-meshes, with no correction. The electrons' responses are plain r²SCAN's. The spectrum is of independent electrons on a finer mesh, with the empty bands raised by HSE06's shift. Tauc's line is fitted where α is 30,000 to 200,000 per cm, and no gap is given where it ends well below the cells' lowest transitions. The index is at 633 nm, from ε∞ in a finite field, with that spectrum's dispersion.", "check_against_measurements": {"summary": "Against measurements on dense films and bulk glasses of oxides and oxynitrides, this method's mean error, and its root-mean-square error in a change, were: density 1% low and 5% (45 cases); Young's modulus 18% low and 21% (29 cases); index 1% high and 3% (34 cases); dielectric constant κ 3% low and 37% (76 cases); Tauc gap 13% low and 23% (31 cases, and 1 with no value). Over amorphous materials of all sorts, they were 1% high and 2% for 50 bond lengths, and 1% high and 13% for 53 coordination numbers. No formation energy or thermal conductivity was compared.", "properties": {"density": {"bar": "met", "least_change_taken_as_resolved": "12%"}, "Young's modulus": {"bar": "missed, with an error in a change of 21% (23% among films), against a bar of 11% and 64% for predicting no change", "least_change_taken_as_resolved": "26%"}, "refractive index": {"bar": "missed, with an error in a change of 4.1% among films, against a bar of 3.5% and 19% for predicting no change", "least_change_taken_as_resolved": "7%"}, "dielectric constant κ": {"bar": "missed, with an error in a change of 37% (45% among films), against a bar of 15% and 90% for predicting no change", "least_change_taken_as_resolved": "57%"}, "mean bond length": {"bar": "missed, with an error in a change of 2.7% among films, against a bar of 2% and 22% for predicting no change", "least_change_taken_as_resolved": "4%"}, "mean coordination number": {"bar": "missed, with an error in a change of 13% (15% among films), against a bar of 10% and 69% for predicting no change", "least_change_taken_as_resolved": "17%"}}}, "atoms_in_the_cell": {"In": 16, "O": 66, "Sn": 14, "Zr": 7}, "density_g_per_cm3": 6.544, "youngs_modulus_gpa": 112.537, "mean_coordination": 6.0, "mean_bond_length_angstrom": 2.128, "formation_energy_ev_per_atom": -2.139, "bulk_modulus_gpa": 113.355, "shear_modulus_gpa": 42.163, "failures": [], "structure_from_the_learned_potential": {"cubic_cell_side_angstrom": 10.971, "positions_angstrom": {"In": [[8.868, 5.906, 4.261], [1.841, 7.519, 9.182], [10.599, 5.853, 1.335], [5.833, 0.828, 5.987], [7.07, 9.602, 8.508], [9.975, 0.576, 8.646], [7.984, 10.933, 0.227], [3.221, 9.537, 4.054], [3.79, 10.705, 8.891], [7.004, 6.716, 1.63], [10.928, 5.668, 6.991], [4.978, 6.479, 4.562], [10.054, 3.74, 9.408], [1.641, 6.504, 4.093], [6.49, 2.178, 8.964], [8.806, 0.899, 3.589]], "O": [[5.591, 8.963, 4.235], [3.259, 4.345, 9.626], [0.415, 1.931, 9.839], [9.824, 2.444, 7.738], [0.729, 7.236, 5.845], [2.214, 0.919, 8.356], [3.378, 3.137, 7.374], [5.886, 7.472, 6.311], [8.836, 5.15, 2.286], [9.785, 9.879, 9.989], [0.973, 4.989, 2.693], [4.756, 3.192, 1.982], [4.926, 2.351, 10.441], [2.33, 2.582, 0.859], [10.884, 9.94, 1.791], [6.836, 0.385, 4.224], [3.34, 7.671, 5.145], [9.373, 9.784, 4.438], [7.688, 2.601, 2.679], [10.563, 3.731, 0.624], [10.859, 10.374, 7.132], [3.339, 6.703, 7.966], [5.736, 6.614, 10.474], [4.628, 4.961, 6.015], [2.253, 2.762, 3.633], [3.4, 5.161, 3.848], [4.974, 2.473, 4.748], [1.494, 4.593, 5.572], [6.155, 0.674, 1.285], [6.885, 9.319, 10.516], [5.022, 8.887, 8.62], [3.54, 5.438, 1.0], [0.513, 7.534, 0.145], [9.496, 2.044, 5.149], [2.011, 0.091, 0.815], [6.012, 5.53, 3.079], [10.92, 7.353, 8.422], [7.337, 10.109, 6.574], [4.093, 10.892, 2.754], [5.398, 0.609, 8.027], [8.978, 7.569, 5.921], [10.019, 4.566, 5.4], [2.459, 9.264, 7.857], [8.844, 7.717, 0.96], [7.443, 4.406, 4.97], [6.907, 2.426, 6.93], [8.05, 3.336, 9.967], [7.834, 7.644, 3.506], [6.933, 4.806, 0.552], [7.899, 0.57, 9.158], [9.409, 5.757, 10.346], [8.003, 7.563, 8.869], [8.782, 4.941, 7.796], [1.513, 1.882, 5.846], [0.819, 4.485, 8.523], [2.981, 8.304, 10.719], [10.746, 1.854, 2.904], [3.844, 10.441, 5.983], [10.549, 7.163, 3.258], [1.297, 9.889, 4.967], [2.324, 8.181, 2.718], [5.889, 4.468, 8.885], [4.363, 10.498, 10.8], [9.332, 1.466, 0.691], [8.141, 10.239, 2.23], [5.618, 8.4, 1.705]], "Sn": [[2.741, 4.1, 2.208], [9.485, 8.762, 2.612], [6.051, 10.22, 2.701], [1.604, 9.083, 1.112], [6.175, 3.547, 3.562], [8.544, 3.375, 6.405], [10.597, 8.881, 5.78], [4.217, 4.916, 7.919], [4.076, 8.335, 6.905], [9.677, 7.878, 9.994], [7.321, 8.616, 5.296], [2.018, 2.886, 8.89], [1.799, 0.023, 6.566], [5.045, 8.504, 10.752]], "Zr": [[0.334, 2.971, 4.583], [7.533, 5.637, 9.433], [0.448, 1.51, 1.011], [8.548, 3.45, 1.052], [3.222, 3.492, 5.322], [4.913, 4.404, 0.077], [4.092, 1.155, 1.028]]}}, "structure_relaxed_by_dft": {"cubic_cell_side_angstrom": 10.964, "positions_angstrom": {"In": [[8.858, 5.896, 4.262], [1.845, 7.52, 9.154], [10.603, 5.845, 1.336], [5.835, 0.821, 5.985], [7.1, 9.55, 8.511], [9.958, 0.58, 8.643], [7.97, 10.924, 0.222], [3.223, 9.52, 4.054], [3.78, 10.709, 8.901], [7.009, 6.717, 1.638], [10.903, 5.675, 6.998], [4.986, 6.457, 4.572], [10.048, 3.739, 9.402], [1.647, 6.485, 4.115], [6.476, 2.172, 8.951], [8.796, 0.9, 3.581]], "O": [[5.591, 8.956, 4.232], [3.244, 4.382, 9.645], [0.409, 1.938, 9.841], [9.821, 2.441, 7.735], [0.741, 7.237, 5.861], [2.201, 0.935, 8.354], [3.347, 3.163, 7.393], [5.896, 7.468, 6.311], [8.841, 5.142, 2.29], [9.77, 9.864, 9.971], [0.956, 4.968, 2.716], [4.762, 3.19, 1.973], [4.891, 2.351, 10.427], [2.322, 2.58, 0.848], [10.883, 9.935, 1.779], [6.829, 0.389, 4.213], [3.343, 7.658, 5.143], [9.363, 9.777, 4.44], [7.685, 2.601, 2.667], [10.56, 3.723, 0.625], [10.847, 10.37, 7.132], [3.35, 6.715, 7.954], [5.697, 6.588, 10.387], [4.625, 4.955, 6.026], [2.261, 2.753, 3.624], [3.414, 5.139, 3.846], [4.977, 2.471, 4.748], [1.499, 4.604, 5.554], [6.15, 0.682, 1.281], [6.887, 9.289, 10.527], [5.033, 8.905, 8.604], [3.554, 5.457, 1.022], [0.514, 7.523, 0.154], [9.498, 2.063, 5.124], [2.006, 0.084, 0.793], [6.023, 5.526, 3.079], [10.913, 7.346, 8.423], [7.304, 10.103, 6.576], [4.088, 10.872, 2.744], [5.326, 0.679, 8.003], [8.977, 7.571, 5.935], [10.017, 4.574, 5.402], [2.446, 9.263, 7.855], [8.847, 7.707, 0.966], [7.438, 4.391, 4.96], [6.929, 2.401, 6.92], [8.034, 3.344, 9.962], [7.834, 7.638, 3.507], [6.927, 4.834, 0.555], [7.877, 0.554, 9.141], [9.395, 5.743, 10.347], [8.013, 7.552, 8.857], [8.768, 4.94, 7.786], [1.528, 1.886, 5.837], [0.822, 4.485, 8.513], [2.977, 8.294, 10.702], [10.736, 1.868, 2.89], [3.841, 10.426, 5.977], [10.549, 7.16, 3.272], [1.292, 9.89, 4.958], [2.31, 8.167, 2.721], [5.885, 4.431, 8.876], [4.373, 10.478, 10.802], [9.32, 1.465, 0.677], [8.133, 10.221, 2.223], [5.601, 8.371, 1.699]], "Sn": [[2.732, 4.101, 2.2], [9.49, 8.757, 2.611], [6.047, 10.206, 2.69], [1.613, 9.068, 1.106], [6.167, 3.54, 3.551], [8.546, 3.368, 6.396], [10.6, 8.878, 5.774], [4.211, 4.925, 7.93], [4.082, 8.344, 6.897], [9.677, 7.863, 9.993], [7.324, 8.615, 5.292], [2.026, 2.897, 8.926], [1.799, 0.03, 6.564], [5.04, 8.482, 10.732]], "Zr": [[0.339, 2.984, 4.568], [7.519, 5.623, 9.406], [0.438, 1.493, 1.009], [8.547, 3.457, 1.05], [3.225, 3.473, 5.333], [4.908, 4.411, 0.085], [4.082, 1.152, 1.026]]}}, "run_times": ["melt and quench on the learned potential PET-MAD-S 1.6 (with VASP's single points, to correct its pressure), 6 runs (98 to 103 atoms): 3,284 to 6,274 s each on 16 vCPUs (AMD EPYC).", "r²SCAN+rVV10 relaxation in VASP, 6 runs (98 to 103 atoms): 393 to 2,688 s each on 16 vCPUs (AMD EPYC, Intel Xeon).", "r²SCAN response to a field in VASP, 4 runs (98 to 103 atoms): 2,117 to 2,983 s each on 16 vCPUs (AMD EPYC, Intel Xeon).", "r²SCAN response to a field in VASP (again, by damped steps, as the Born charges had missed their sum rule) (98 atoms): 4,756 s on 16 vCPUs (AMD EPYC).", "r²SCAN+rVV10 force constants in VASP, 4 runs (98 to 103 atoms): 823 to 982 s each on 16 vCPUs (AMD EPYC, Intel Xeon).", "r²SCAN+rVV10 elastic constants in VASP, 6 runs (98 to 103 atoms): 1,091 to 1,970 s each on 16 vCPUs (AMD EPYC, Intel Xeon).", "HSE06 levels in VASP, 4 runs (98 to 103 atoms): 261 to 383 s each on 16 vCPUs (AMD EPYC, Intel Xeon).", "r²SCAN optical spectrum in VASP, 4 runs (98 to 103 atoms): 1,713 to 2,213 s each on 16 vCPUs (AMD EPYC, Intel Xeon)."]}